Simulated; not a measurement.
{"formula": "Co(SO4)2", "space_group": "P1", "property": "band gap", "method": {"name": "HSE06, without phonons or spin–orbit coupling", "program": "dft", "known_error": "In our tests on 44 magnetic insulators of 3d metals, HSE06 missed the measured gap, mostly an edge of absorption, by 0.7 eV on average, and was usually too wide."}, "notes": ["HSE06 can hold up moments and open a false gap in a compound that is really a metal, as many with one d electron or a mixed valence are.", "Coordinates of k are in the reciprocal axes of the conventional cell.", "The remaining notes are on the crystal's structure and ground state.", "r²SCAN+U can choose the wrong magnetic order, or give one to a crystal that really has none.", "With a U, an order of the d orbitals can distort a crystal far more than it really does."], "caution": "The crystal's structure or ground state is in some doubt; see the notes after the results.", "values": {"band_gap_eV": 1.41, "gap_type": "direct", "valence_top_at": "zone-boundary point k = (0.5, 0, 0)", "conduction_bottom_at": "zone-boundary point k = (0.5, 0, 0)", "least_direct_gap_eV": 1.41, "sizes_of_the_largest_moments_within_atomic_spheres_μB": {"Co": 3.11, "O": 0.48}}, "structure": {"cell": {"a": 8.086, "b": 8.327, "c": 8.793, "alpha": 93.5, "beta": 115.04, "gamma": 118.45}, "sites": [["Co", "1a", 0, 0, 0], ["Co", "1a", 0.0279, 0.5132, 0.5291], ["Co", "1a", 0.4261, 0.7069, 0.1353], ["S", "1a", 0.1956, 0.2997, 0.8107], ["S", "1a", 0.2231, 0.3987, 0.3166], ["S", "1a", 0.5078, 0.8801, 0.8409], ["S", "1a", 0.5097, 0.1258, 0.309], ["S", "1a", 0.9335, 0.8099, 0.3279], ["S", "1a", 0.9432, 0.6147, 0.8356], ["O", "1a", 0.0278, 0.6986, 0.3895], ["O", "1a", 0.0297, 0.9873, 0.471], ["O", "1a", 0.0351, 0.3179, 0.6613], ["O", "1a", 0.0668, 0.3862, 0.371], ["O", "1a", 0.0817, 0.2361, 0.145], ["O", "1a", 0.0843, 0.1084, 0.8245], ["O", "1a", 0.1657, 0.7066, 0.9912], ["O", "1a", 0.3091, 0.5835, 0.2763], ["O", "1a", 0.3108, 0.4478, 0.9809], ["O", "1a", 0.3215, 0.0837, 0.1422], ["O", "1a", 0.3511, 0.3248, 0.751], ["O", "1a", 0.3521, 0.689, 0.6982], ["O", "1a", 0.3955, 0.3888, 0.4488], ["O", "1a", 0.4247, 0.9992, 0.8299], ["O", "1a", 0.4628, 0.0982, 0.4552], ["O", "1a", 0.563, 0.8388, 0.0173], ["O", "1a", 0.5681, 0.9817, 0.299], ["O", "1a", 0.6959, 0.3197, 0.3541], ["O", "1a", 0.704, 0.7073, 0.2923], ["O", "1a", 0.7169, 0.9709, 0.8431], ["O", "1a", 0.7887, 0.4255, 0.8209], ["O", "1a", 0.8767, 0.7531, 0.8482], ["O", "1a", 0.9491, 0.8512, 0.1752], ["O", "1a", 0.9617, 0.6184, 0.6715]], "relaxed_in": "r²SCAN+U (U = 2.3 eV on Co)", "starting_structure": "a calculated one from the Alexandria database"}, "ground_state": {"method": "r²SCAN+U", "program": "dft", "energy_above_hull_meV_per_atom": 139, "band_gap_eV": 0.37, "magnetic_order": "ferrimagnetic", "kind_of_order_is_decided_in_this_method": false}, "notes_on_the_results": {"notes": ["Both edges belong to the minority spin.", "The conduction bands are as low at the zone-boundary point k = (−0.5, 0.5, 0.5), to within 0.01 eV.", "The remaining notes are on the crystal's structure and ground state.", "The crystal's relaxation began in space group R3 with 33 atoms in the primitive cell, and didn't keep that symmetry."]}, "run_times": {"this_property": ["HSE06 single point with band energies (33 atoms, 3×3×3 k-mesh, bands at 8 k-points, spin-polarised): 95 s on 32 vCPUs (AMD EPYC)."]}}